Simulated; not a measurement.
{"formula": "Sr2Ru7O18", "space_group": "P-1", "property": "vacancy", "of": {"defect": "Sr vacancy", "charge": 0}, "method": {"name": "r²SCAN supercell, relaxed in a fixed cell", "program": "dft", "known_error": "In 25 pure metals the vacancy's energy was 0.3 eV from the measured one on average and up to 1.1 eV off, and five vacancies other than O's in compounds with a gap were 0.2 to 1.1 eV too low; no alloy or metallic compound was checked, and of magnetic compounds only two oxides, whose O vacancies were 0.3 and 0.9 eV too high."}, "notes": ["It is in an antiferromagnetic supercell of 108 atoms that repeats every 10.5 Å.", "In the compound the chemical potential of Sr is at most its element's, and wherever it is lower, the vacancy costs less by as much.", "This functional tends to spread electrons and holes that may really be localised, with a distortion and a deep level, and no starting structure was made to localise a single one.", "Only the neutral defect was calculated, though in a crystal with a gap a charged one may cost less.", "The remaining notes are on the crystal's structure and ground state.", "r²SCAN can choose the wrong magnetic order, or give one to a crystal that really has none."], "caution": "The crystal's structure or ground state is in some doubt; see the notes after the results.", "values": {"formation_energy_with_its_atom_put_in_its_element_eV": 8.01, "the_same_with_no_atom_moved_eV": 8.8, "element_as": "fcc Sr (space group Fm-3m, ferromagnetic in r²SCAN, unlike the real metal; the moments lower that metal by about 8 meV per Sr atom)", "change_of_net_moment_muB": 0.2}, "structure": {"cell": {"a": 6.665, "b": 7.048, "c": 7.538, "alpha": 92.39, "beta": 95.24, "gamma": 115.94}, "sites": [["Sr", "2i", 0.3148, 0.6826, 0.1046], ["Ru", "1a", 0, 0, 0], ["Ru", "2i", 0.1702, 0.3813, 0.6955], ["Ru", "2i", 0.2056, 0.8781, 0.6891], ["Ru", "2i", 0.387, 0.2803, 0.3831], ["O", "2i", 0.0637, 0.2723, 0.916], ["O", "2i", 0.0911, 0.7616, 0.4537], ["O", "2i", 0.0917, 0.1295, 0.2508], ["O", "2i", 0.1043, 0.6058, 0.7832], ["O", "2i", 0.2831, 0.1682, 0.6099], ["O", "2i", 0.287, 0.0111, 0.9305], ["O", "2i", 0.32, 0.5159, 0.4769], ["O", "2i", 0.4835, 0.5509, 0.8109], ["O", "2i", 0.4969, 0.0838, 0.3238]], "relaxed_in": "r²SCAN", "starting_structure": "a guess, made by putting other elements into another crystal's structure, and relaxing or resizing it with learned potentials"}, "ground_state": {"method": "r²SCAN", "program": "dft", "energy_above_hull_meV_per_atom": 15, "magnetic_order": "antiferromagnetic", "kind_of_order_is_decided_in_this_method": false}, "notes_on_the_results": {"notes": ["Relaxing moves the nearest atoms: 11 O by 0.04 to 0.17 Å outwards.", "The crystal's gap in r²SCAN is 0.07 eV, and the vacancy leaves 0.9 electrons in the conduction band or near it, and 0.9 holes in the valence band or near it. In so small a cell, the vacancy's energy can lie 0.5 eV from a lone one's.", "A learned potential (PET-OMat) gave DFT its first guess, and found no other low minimum by pushing the atoms around this vacancy. Four further starting structures for DFT had a new bond between two of the vacancy's anions. Those gave no clearly lower form. Also relaxed: the same site from a starting structure with bonded anions, 3.27 eV higher (its largest move is O's 1.21 Å, its shortest new contact is O–O at 1.47 Å and its highest filled level lies about 0.1 eV above the valence band); the same site from a starting structure with bonded anions, 3.37 eV higher (its largest move is O's 1.25 Å and its shortest new contact is O–O at 1.45 Å); the same site from a starting structure with bonded anions, 3.46 eV higher (its largest move is O's 1.21 Å and its shortest new contact is O–O at 1.44 Å).", "The remaining notes are on the crystal's structure and ground state.", "The magnetic order is undecided, since the lowest states are too close to rank with confidence.", "Against the structure on which the magnetic orders were first compared, the lowest one's relaxation strains the crystal by up to 1.9% and shifts atoms by up to 0.10 Å.", "Without a U, the gap in r²SCAN of a compound with moments on an open d shell can be several times too narrow.", "The ground state leaves out spin–orbit coupling, which is strong on Ru, and can change or remove the moments, and with them the order and any gap."]}, "run_times": {"this_property": ["The learned potential PET-OMat, relaxations of a supercell with a vacancy (107 atoms, 1 defect position): 2.0 min on 16 vCPUs (AMD EPYC).", "r²SCAN relaxation in a fixed cell, 6 runs (18 k-points, spin-polarised): from 5.0 min (108 atoms, 6 steps) to 11 min (107 atoms, 14 steps) on 16 vCPUs (AMD EPYC), summing to 44 min.", "r²SCAN single point, 3 runs (spin-polarised): from 33 s (54 atoms, 36 k-points) to 7.9 min (54 atoms, 240 k-points) on 16 vCPUs (AMD EPYC), summing to 12 min.", "r²SCAN single point (107 atoms, 120 k-points, spin-polarised): 12 min on 32 vCPUs (AMD EPYC).", "Together these used 22 vCPU-hours.", "Its runs, timed or not, include those on the perfect crystal, but not any shared ones behind its element's energy."]}}